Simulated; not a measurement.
{"material": "amorphous GeO₂", "defect": "interstitial Ti", "method": "These results are calculated by density functional theory, in the hybrid HSE06 unless a key names another functional. The film is modelled by 6 periodic cells, with no surface, which were chosen from 11 for a low energy and a wide gap. First the learned potential PET-MAD-S 1.6 quenched them from the melt at about 60 K/ps, with springs to keep hot anions from pairing. r²SCAN then aged each by keeping whichever of over 100 local disturbances lowered it, and r²SCAN+rVV10 relaxed it to zero stress. Plain r²SCAN then relaxed its atoms once more. Each site is a random hollow of a cell. The film only relaxes about the defect, and isn't melted or annealed with it, so an impurity that was there during growth may be bonded otherwise. The search can move the defect by a bond or more, and to another place at each charge. Our plane-wave PAW DFT code relaxed each charge at fixed volume and spin, first in r²SCAN (500 eV) from distorted starts and from the neighbouring charges' structures, and then in HSE06 (450 eV) from the best of those, at the k-point (¼, ¼, ¼), with Γ too for the band edges. Spin–orbit coupling and zero-point motion are left out. Charged cells have Kumagai and Oba's correction, and vertical levels that of Gake et al., both in our own code, with the film's dielectric constants from perturbation theory in r²SCAN, at Γ in one to three of its cells. A carrier that is trapped away from the defect gets a point charge of its own, even in a neutral cell. Where such a neutral has one pair and no spin, the defect's point charge is shifted by the dipole of the ions' moves. With a distant carrier the correction is rough, and can be off by more than the error stated below.", "known_error": "In our tests, mostly on vacancies, H and main-group guests in oxides and nitrides, a site's thermodynamic level in HSE06 moved by 0.05 eV in VASP at the same structures (root mean square), by 0.2 in a cell four times as large, and by 0.2 with 60% more starts, which moved a mean of six sites by 0.1. Most hardly moved, and a few by 1 eV or more. Those starts moved HSE06's vertical levels by 0.4 eV, and formation energies in both HSE06 and r²SCAN by 0.2, apart from two sites in Si₃N₄. Where we compared them, HSE06's gaps of such cells lay from about 1.5 eV under measured ones (SiO₂ and AlN) to about 1 over (Nb₂O₅), so whether a level near an edge is in a real film's gap isn't settled.", "check_against_measurements": "In HSE06, eleven vertical levels in amorphous oxides were 0.9 eV from measured absorption, photoemission and detrapping energies (root mean square), which misses our bar of 0.6, though an absorption also has the attraction that these leave out. The error in a change was 1.2 eV, against 2.1 for predicting none. HSE06's thermodynamic levels in two silicate glasses failed against redox potentials in melts: under 80% of pairs were in order, and changes were worse than predicting none. A melt compensates each charge and these cells don't, and the errors follow the defect's charge, by about 1 eV for each unit.", "definitions": "A level is the Fermi level at which two relaxed charges are equal in energy, whatever barrier lies between them. A vertical level keeps the atoms of its first charge, and has no attraction between electron and hole. Each method's edges are its own highest filled and lowest empty levels of the same cell with nothing added. They can be tail states, and they and the film's own traps can lie on the miscoordinated atoms that a fast quench leaves. U is the level at which a charge gains an electron less that at which it loses one. It is given only at sites where every carrier is on or beside the defect, and the spin on the Ti changes in both steps with no bond between anions made or broken, so its mean needn't be the difference of the mean levels. A carrier counts as spread if under about half of it lies in a sphere of 15 atoms' volume. So small a cell can't hold a shallow, hydrogen-like state. A state with no unpaired electron is spin-restricted. Each method has its own state of each charge, which is the lowest that it found before any correction, except that one with a spread carrier has to be 0.7 eV lower to count, and one with a carrier trapped elsewhere 0.5 eV. Charges that weren't tried can be lower, as the film itself can trap further carriers. A bond is any contact within 0.45 Å of the covalent radii's sum that no third atom bridges at over 80°. But two cations, or two anions, that have two N or O neighbours in common count as bonded only if they share a filled orbital near the gap. Formation energies have the Fermi level at the method's own valence edge, and exchange atoms with ω-Ti. They leave out what the glass itself gained, where undoing the defect shows a gain. If the Ti held all the change, its formal valence would be the charge.", "charges_tried": ["+2", "+1", "0"], "charges_left_out_as_too_large_for_the_cell": ["+4", "+3"], "sites": 6, "levels": [{"charges": "+2/+1", "above_valence_edge_in_hse06_ev": null, "below_conduction_edge_in_hse06_ev": null, "above_valence_edge_by_site_in_hse06_ev": [null, null, null, null, 3.2, null], "above_valence_edge_in_r2scan_ev": null, "notes_on_hse06": ["At 5 of the 6 sites there is no value, as our model of point charges can't reliably place the carriers of charge +1."]}, {"charges": "+1/0", "above_valence_edge_in_hse06_ev": null, "below_conduction_edge_in_hse06_ev": null, "above_valence_edge_by_site_in_hse06_ev": [null, null, null, null, 3.28, null], "above_valence_edge_in_r2scan_ev": null, "notes_on_hse06": ["At 3 of the 6 sites there is no value, as our model of point charges can't reliably place the carriers of charge +1 and 0.", "At 2 of the 6 sites there is no value, as our model of point charges can't reliably place the carriers of charge +1.", "At 1 of the 6 sites a carrier lies mainly on the film's atoms beyond the defect's first neighbours at charge 0, in a trap that the film has anyway or that the defect made."]}, {"charges": "+2/0", "above_valence_edge_in_hse06_ev": null, "below_conduction_edge_in_hse06_ev": null, "above_valence_edge_by_site_in_hse06_ev": [null, 3.74, null, 3.02, 3.24, null], "above_valence_edge_where_all_carriers_are_on_or_beside_the_defect_in_hse06_ev": {"mean": 3.02, "sites": 1}, "above_valence_edge_in_r2scan_ev": null, "notes_on_hse06": ["At 3 of the 6 sites there is no value, as our model of point charges can't reliably place the carriers of charge 0.", "At 2 of the 6 sites a carrier lies mainly on the film's atoms beyond the defect's first neighbours at charge 0, in a trap that the film has anyway or that the defect made."]}], "vertical_levels": [{"from_charge": "+2", "to_charge": "+1", "above_valence_edge_in_hse06_ev": {"mean": 4.37, "sites": 1}, "below_conduction_edge_in_hse06_ev": {"mean": 0.83, "sites": 1}, "above_valence_edge_by_site_in_hse06_ev": [null, null, null, null, 4.37, null], "notes_on_hse06": ["At 5 of the 6 sites there is no value, as a carrier lay away from the defect, the orbital nearest the gap wasn't the defect's, the changed state wasn't found on it, a calculation failed, or a relaxed state is in doubt. Any mean leaves such sites out."]}, {"from_charge": "+1", "to_charge": "+2", "above_valence_edge_in_hse06_ev": {"mean": 1.78, "sites": 1}, "below_conduction_edge_in_hse06_ev": {"mean": 3.41, "sites": 1}, "above_valence_edge_by_site_in_hse06_ev": [null, null, null, null, 1.78, null], "notes_on_hse06": ["At 5 of the 6 sites there is no value, as a carrier lay away from the defect, the orbital nearest the gap wasn't the defect's, the changed state wasn't found on it, a calculation failed, or a relaxed state is in doubt. Any mean leaves such sites out."]}], "states_in_hse06": [{"charge": "+2", "sites_by_where_its_carriers_lie": {"on or beside the defect": 5, "some trapped elsewhere in the film": 1}, "sites_where_it_is_the_lowest_of_the_charges_tried_somewhere_in_the_gap": 1, "sites_where_the_lowest_charge_is_unknown_as_one_has_no_energy": 5, "sites_by_unpaired_electrons": {"2": 4, "0": 2}, "sites_by_element_with_most_spin": {"Ti": 4}, "the_guests_spin_and_bonds_are_of": "the 5 of these sites with no carrier elsewhere", "spin_on_the_added_Ti_where_the_state_has_unpaired_electrons": {"mean": 1.8, "standard_deviation": 0.03, "sites": 4}, "bonds_of_the_added_Ti": {"O": {"mean_number": 5.0, "mean_length_angstrom": 2.19}, "Ge": {"mean_number": 0.2, "mean_length_angstrom": 2.49}}, "formation_energy_in_r2scan_ev": {"mean": -6.32, "standard_deviation": 0.9, "sites": 6}}, {"charge": "+1", "sites_by_where_its_carriers_lie": {"some trapped elsewhere in the film": 5, "on or beside the defect": 1}, "sites_where_it_is_the_lowest_of_the_charges_tried_somewhere_in_the_gap": 1, "sites_where_the_lowest_charge_is_unknown_as_one_has_no_energy": 5, "sites_by_unpaired_electrons": {"1": 6}, "sites_by_element_with_most_spin": {"Ge": 3, "Ti": 3}, "the_guests_spin_and_bonds_are_of": "the 1 of these sites with no carrier elsewhere", "spin_on_the_added_Ti_where_the_state_has_unpaired_electrons": {"mean": 0.82, "sites": 1}, "bonds_of_the_added_Ti": {"O": {"mean_number": 5.0, "mean_length_angstrom": 2.02}}, "formation_energy_in_r2scan_ev": null}, {"charge": "0", "sites_by_where_its_carriers_lie": {"some trapped elsewhere in the film": 5, "on or beside the defect": 1}, "sites_where_it_is_the_lowest_of_the_charges_tried_somewhere_in_the_gap": 1, "sites_where_the_lowest_charge_is_unknown_as_one_has_no_energy": 5, "sites_by_unpaired_electrons": {"0": 5, "2": 1}, "sites_by_element_with_most_spin": {"Ti": 1}, "the_guests_spin_and_bonds_are_of": "the 1 of these sites with no carrier elsewhere", "bonds_of_the_added_Ti": {"O": {"mean_number": 3.0, "mean_length_angstrom": 1.77}, "Ge": {"mean_number": 1.0, "mean_length_angstrom": 2.6}}, "formation_energy_in_r2scan_ev": null}], "film": {"cells": 6, "atoms_in_a_cell": {"Ge": 36, "O": 72}, "atoms_of_all_its_cells_by_number_of_bonds_in_r2scan": {"Ge": {"4": 215, "5": 1}, "O": {"2": 431, "3": 1}}, "density_in_r2scan_rvv10_g_per_cm3": 3.62, "static_dielectric_constant_in_r2scan": 5.36, "electronic_dielectric_constant_in_r2scan": 2.6, "gap_in_hse06_ev": 5.22, "gap_in_r2scan_ev": 3.94, "cells_found_to_trap_one_hole_stably_with_nothing_added_in_hse06": "6 of 6", "level_of_that_hole_above_valence_edge_in_hse06_ev": {"mean": 0.5, "standard_deviation": 0.11, "sites": 6}, "cells_found_to_trap_one_electron_stably_with_nothing_added_in_hse06": "1 of 6"}, "run_times": ["a batch of r²SCAN relaxations in our DFT code, 115 runs (108 to 109 atoms): 17 to 2,514 s each on 16 vCPUs (AMD EPYC, Intel Xeon).", "a batch of r²SCAN single points in our DFT code, 6 runs (108 atoms): 11 to 20 s each on 16 vCPUs (AMD EPYC).", "a batch of HSE06 relaxations in our DFT code, 34 runs (108 to 109 atoms): 128 to 1,748 s each on 16 vCPUs (AMD EPYC).", "a batch of HSE06 single points in our DFT code, 8 runs (108 to 109 atoms): 38 to 326 s each on 16 vCPUs (AMD EPYC)."]}